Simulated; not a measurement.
{"formula": "Mo2Rh5Pt", "space_group": "Amm2", "property": "optical response and colour of a metal", "method": {"name": "r²SCAN", "program": "dft", "known_error": "In our tests on 21 metals, its reflectance near 633 nm missed the measured one by 4 percentage points in the median, but by 19 to 28 in copper, TiN and AuAl₂, and in an earlier test by 38 in VN."}, "notes": ["The spectrum is that of independent particles, without local fields or spin–orbit coupling. The free electrons' damping isn't calculated, but taken as 0.1 eV. The transitions between bands are smeared by 0.1 eV, and their lifetimes, which would smooth peaks and dips, are left out.", "A reflectance is a flat surface's at normal incidence, and the colour is that of its mirror reflection in daylight. They and ε are means over polarisations. The film is free-standing and has that mean ε, and the sunlight is AM1.5G. The sphere is far smaller than the wavelength, and a value for a range is a mean over photon energy.", "The lowest plasmon is taken as the first energy at which ε₁ rises through zero with an ε₂ under 2, or under 5 if that zero is sharp. The strongest peak of energy loss can lie far higher. Over 8 eV ε₁ often grazes zero, so the plasmon can be many eV wide, and another zero could have counted. Its energy hasn't been tested against measurement."], "structure": {"cell": {"a": 4.359, "b": 5.501, "c": 9.474}, "sites": [["Mo", "2a", 0, 0, 0], ["Mo", "2b", 0.5, 0, 0.3279], ["Rh", "2a", 0, 0, 0.4961], ["Rh", "4d", 0, 0.2463, 0.2455], ["Rh", "4e", 0.5, 0.249, 0.5783], ["Pt", "2b", 0.5, 0, 0.8301]], "relaxed_in": "r²SCAN", "starting_structure": "a calculated one from the Open Quantum Materials Database"}, "values": {"unscreened_plasma_energy_of_free_electrons_eV": 4.15, "least_unscreened_plasma_energy_over_polarisations_eV": 3.96, "polarisation_of_plasmon_and_onset": "none, as they are those of the mean ε", "lowest_plasmon_eV": 10.04, "interband_onset_eV": null, "reflectance_percent": {"450 nm": 72, "550 nm": 67, "633 nm": 66, "650 nm": 66}, "permittivity_at_633_nm": {"ε1": 6.7, "ε2": 54}, "interband_ε2": {"0.5 eV": 88, "0.75 eV": 62, "1 eV": 51, "1.25 eV": 48, "1.5 eV": 50, "2 eV": 53, "3 eV": 33, "5 eV": 8.2}, "colour_CIELAB": {"L*": 86, "a*": 0, "b*": -4, "C*": 4}, "sunlight_absorbed_by_an_opaque_piece_percent": 32, "daylight_through_a_10_nm_film_percent": 6, "width_of_hyperbolic_range_eV": 0.0, "absorption_of_a_small_sphere_in_water_um2_per_um3": {"400 to 700 nm": 5.4, "700 to 1350 nm": 2.5}, "mean_interband_ε2_from_800_to_2500_nm": 56}, "ground_state": {"method": "r²SCAN", "program": "dft", "energy_above_hull_meV_per_atom": 8, "magnetic_order": "none"}, "notes_on_the_results": {"notes": ["The free electrons' plasma energy is 4.15 eV (4.0 along a, 4.2 along b and 4.3 along c). The mean ε₁ first rises through zero at 0.80 eV, but with an ε₂ of 64 that is too damped to count as a plasmon. The lowest zero that is sharp, or has little loss, is the plasmon at 10.04 eV.", "The mean ε₂ of the transitions between bands is already over 1 at 0.3 eV, the lowest energy that is looked at, so no onset is given. A clear window, in which it stays under 1 just above the plasmon, is looked for only where the plasmon lies under 5 eV.", "At 633 nm, depending on the polarisation, it reflects 71% along a, 64% along b and 64% along c, a contrast of 7 points.", "The absorption of a small sphere of it in water has no strong, clear peak between 0.5 and 5 eV, but rises to 44 μm² per μm³ by 5 eV. The sphere's plasmon needs ε₁ near −3.5 and a small ε₂.", "From 2.02 eV to 2.48 eV, ε₁ is negative for one polarisation and positive for another, and that is the widest of several such stretches. But to count as hyperbolic it has to be larger in size than ε₂ in both, and no such range is 0.05 eV wide. Within that stretch it comes nearest at 2.20 eV, where ε is −11 + 60i along a, 8.2 + 46i along b and 6.4 + 48i along c."]}, "run_times": {"this_property": ["r²SCAN single point with independent-particle optics (8 atoms, 480 k-points, 120-point k-mesh for the optics, 143 bands, k·p interpolation between the k-points): 1.7 min on 4 vCPUs (AMD EPYC)."]}}